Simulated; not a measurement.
{"formula": "Fr2AmBr4", "space_group": "I4/mmm", "property": "band gap", "method": {"name": "HSE06, without phonons or spin–orbit coupling", "program": "our DFT code", "known_error": "We have no test on such magnets, and in our tests on four magnetic dioxides of actinides HSE06 missed the measured gap by 0.3 eV on average."}, "notes": ["With americium this gap may depend on the code: in our one test, of its diiodide, VASP's was 0.4 eV narrower than our DFT code's.", "Spin–orbit coupling, which is left out, splits the 5f bands of americium, and may change this gap markedly.", "HSE06 with spin–orbit coupling isn't set up here for magnets.", "The remaining notes are on the crystal's structure and ground state.", "Nearly all the compounds of Am and Fr from which the hull is built are copies of like elements' compounds, so a missing competing phase is likelier than usual.", "A partly filled 5f shell has several states in r²SCAN, and a calculation can end in one that is up to 0.1 eV per atom above the lowest, with another gap and another ranking of the magnetic orders. In our tests against measurement, r²SCAN bound trivalent americium too weakly, by about 0.8 eV for each Am atom, and tetravalent by 0.4. So it can make americium divalent where it really isn't.", "The ground state's moments on americium are the spins alone, without the orbital moments that spin–orbit coupling brings. In trivalent americium, the usual kind, the orbital moment cancels the spin, so americium may really have no moment.", "r²SCAN puts the filled 5f levels of americium too high and the empty ones too low, so the real gap may be much wider than r²SCAN's, as it was by 1.5 to 2 eV in our tests of three dioxides.", "The ground state's two gaps alone don't show whether spin–orbit coupling has inverted the bands.", "r²SCAN+rVV10 can choose the wrong magnetic order, or give one to a crystal that really has none."], "caution": "The crystal's structure or ground state is in some doubt; see the notes after the results.", "structure": {"cell": {"a": 5.836, "c": 18.296}, "sites": [["Fr", "4e", 0, 0, 0.3599], ["Am", "2a", 0, 0, 0], ["Br", "4c", 0, 0.5, 0], ["Br", "4e", 0, 0, 0.1632]], "relaxed_in": "r²SCAN+rVV10", "starting_structure": "a guess, made by putting other elements into another crystal's structure, with its cell estimated from like compounds, by learned potentials and a fit to DFT's volumes"}, "values": {"band_gap_eV": 1.85, "gap_type": "direct", "valence_top_at": "Γ", "conduction_bottom_at": "Γ", "least_direct_gap_eV": 1.85, "band_gap_with_spin_orbit_eV": null}, "ground_state": {"method": "r²SCAN+rVV10", "program": "our DFT code", "energy_above_hull_meV_per_atom": 36, "band_gap_eV": 0.7, "band_gap_with_spin_orbit_eV": 0.08, "magnetic_order": "ferromagnetic", "kind_of_order_is_decided_in_this_method": false}, "notes_on_the_results": {"notes": ["Both edges belong to the majority spin.", "The remaining notes are on the crystal's structure and ground state.", "The magnetic order is undecided, since the lowest states are too close to rank with confidence."]}, "run_times": {"this_property": ["Our DFT code, HSE06 single point with band energies (7 atoms, 32 k-points, bands at 2 k-points, spin-polarised): 4.0 min on 16 vCPUs (Intel Xeon).", "Our DFT code, PBEsol+U single point (7 atoms, 9 k-points, spin-polarised): 13 s on 4 vCPUs (Intel Xeon).", "Our DFT code, HSE06 single point (7 atoms, 32 k-points, spin-polarised): 1.9 min on 16 vCPUs (Intel Xeon).", "Together these used 95 vCPU-minutes."]}}